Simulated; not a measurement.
{"material": "LaSi₂ on 3C-SiC(110)", "family": "contacts to silicon carbide", "design": {"semiconductor": "3C-SiC", "face": "(110)", "contact": "LaSi2"}, "name": "LaSi₂ on 3C-SiC(110)", "semiconductor": "3C-SiC", "semiconductor_face": "(110)", "contact": "LaSi2", "contact_structure": "ThSi₂ type", "contact_space_group": "I4_1/amd", "spin": "none, so any magnetic order is left out", "terminating_element": null, "segregated_element": null, "method": "Periodic cells of alternating semiconductor and contact, each with two interfaces and its own orientation of the contact, which takes the strain. The learned potential PET-MAD chose each cell's endings and arrangement. Our DFT code then relaxed all but the semiconductor's middle in r²SCAN (PAW, 480 eV). A barrier joins r²SCAN's Fermi level to the bulk's HSE06 band edges through the electrostatic potential in that middle, with spin–orbit coupling in the valence edge. It and the interface energy are means of the cell's two interfaces. The interface energy is against the bulk semiconductor and the strained contact, whose strain energy is the learned potential's, at the chemical potentials given, which are in the middle of any range that is left free, and against the pure element for any added atoms. That with no reservoir has each cell at the potentials that favour it least, of those that the two crystals allow. A relaxation has settled once its forces are under 0.12 eV/Å and the next step promises under 0.03 eV, or once they are under 0.35 eV/Å and two steps have gained under 0.03 eV.", "check_against_measurements": {"summary": "This method failed its comparison with measurements on such contacts. Against 8 published barriers of cleanly laid or reacted contacts on bare 6H-SiC, it was 0.39 eV off (root mean square), and 0.18 eV too high on average. Seven more, on oxygen-covered 3C-SiC, were 0.71 eV too low. Over all 15, the difference between two contacts was 0.51 eV off, which is worse than the 0.41 eV of predicting none, and had the right sign in only 12 of 23 pairs that differ by 0.2 eV or more. Most compounds, and interface energies, are unchecked. The calculated gaps are 0.11 to 0.14 eV under the measured ones in Hara's thesis (Kyoto University). So these values are this method's, and aren't known to be a real contact's.", "properties": {}}, "notes": ["every interface is clean and at 0 K; the search lets the outer 3 to 4 Å of each crystal mix, which for a reactive metal can take up most or all of the contact, as that may be only 11 Å thick", "the search is short and can miss the lowest arrangement, and the barriers have no image lowering or band bending", "the k-mesh is shifted to leave out the zone's centre, so states at a band's very edge aren't sampled; a negative barrier means that the Fermi level lies in the band, and its size is rough", "VASP supplied the band edges' small steps from the k-mesh to the true extrema, and the spin–orbit shift"], "electron_barrier_eV": 0.37, "hole_barrier_eV": 1.85, "hse06_band_gap_eV": 2.22, "interface_energy_J_per_m2": 2.01, "interface_energy_with_no_reservoir_J_per_m2": 2.14, "values_are": "means over the cells", "cells_without_a_result": 0, "barrier_standard_error_eV": 0.19, "barrier_standard_error_is": "from the 0.27 eV by which such a contact's cells usually scatter", "chemical_potentials_against_the_elements_eV": {"Si": -0.36, "C": -0.36, "La": -1.42}, "cells": [{"contact_face": "(001)", "contact_strains_percent": [-0.5, -6.2], "area_angstrom2": 53.6, "formula": "C47La12Si70", "electron_barrier_eV": 0.34, "hole_barrier_eV": 1.88, "interface_energy_J_per_m2": 1.95, "rough_electron_barriers_at_the_semiconductors_upper_and_lower_faces_from_the_field_in_its_middle_eV": [0.22, 0.46], "k_mesh": [6, 4, 1], "largest_force_eV_per_angstrom": 0.069, "relaxation_settled": true, "thickest_mixed_layer_angstrom": 0.0, "contact_atoms": 35, "contact_atoms_over_3.6_angstrom_from_the_semiconductors": 24, "structure_from_the_learned_potential": {"lattice_angstrom": [[-6.157, 0.0, 0.0], [-3.079, -8.707, 0.0], [0.005, 2.671, 32.599]], "species": ["Si", "Si", "Si", "La", "La", "La", "Si", "Si", "C", "C", "Si", "Si", "Si", "Si", "C", "Si", "C", "C", "Si", "Si", "C", "C", "Si", "Si", "C", "Si", "C", "Si", "C", "Si", "C", "Si", "C", "Si", "C", "Si", "C", "Si", "C", "Si", "C", "Si", "C", "Si", "C", "Si", "C", "Si", "C", "Si", "C", "Si", "C", "Si", "C", "Si", "C", "Si", "C", "Si", "C", "Si", "C", "Si", "C", "Si", "C", "Si", "C", "Si", "C", "Si", "C", "Si", "C", "Si", "C", "Si", "C", "Si", "C", "Si", "C", "Si", "C", "Si", "C", "Si", "C", "C", "Si", "Si", "C", "Si", "C", "Si", "Si", "C", "Si", "Si", "C", "C", "C", "Si", "Si", "La", "La", "La", "Si", "Si", "Si", "Si", "Si", "Si", "La", "La", "La", "Si", "Si", "Si", "Si", "Si", "Si", "La", "La", "La", "Si", "Si", "Si"], "cartesian_positions_angstrom": [[-3.08, -6.674, -12.181], [-2.983, -0.969, -12.13], [-6.155, -3.792, -12.081], [-6.148, -6.825, -11.067], [-6.03, -0.614, -10.842], [-3.057, -3.888, -10.815], [-6.158, -3.943, -9.716], [-3.077, -0.911, -9.22], [-6.159, -5.448, -8.511], [-3.079, -5.388, -8.5], [-1.349, -2.298, -8.476], [-7.771, -6.495, -8.49], [-4.803, -2.298, -8.46], [-4.549, -6.486, -8.478], [-6.155, -1.088, -8.376], [-3.077, -4.381, -6.959], [-7.705, -7.601, -6.946], [-4.611, -7.6, -6.943], [-6.158, -8.671, -6.964], [-3.079, -8.697, -6.938], [-1.541, -3.298, -6.902], [-4.616, -3.304, -6.897], [-6.159, -4.396, -6.904], [-7.702, -6.535, -5.387], [-6.157, -1.078, -5.384], [-4.612, -6.534, -5.386], [-3.079, -1.083, -5.42], [-4.62, -2.169, -5.387], [-6.158, -5.461, -5.38], [-1.536, -2.17, -5.388], [-3.078, -5.444, -5.391], [-6.157, -4.354, -3.848], [-7.696, -7.619, -3.848], [-3.079, -4.354, -3.848], [-4.618, -7.619, -3.848], [-3.079, 0.0, -3.848], [-4.618, -3.265, -3.848], [0.0, 0.0, -3.848], [-1.539, -3.265, -3.848], [-4.618, -2.177, -2.309], [-6.157, -5.442, -2.309], [-1.539, -2.177, -2.309], [-3.079, -5.442, -2.309], [-4.618, -6.531, -2.309], [-3.079, -1.088, -2.309], [-7.696, -6.531, -2.309], [-6.157, -1.088, -2.309], [-3.079, 0.0, -0.77], [-4.618, -3.265, -0.77], [0.0, 0.0, -0.77], [-1.539, -3.265, -0.77], [-3.079, -4.354, -0.77], [-4.618, -7.619, -0.77], [-6.157, -4.354, -0.77], [-7.696, -7.619, -0.77], [-4.618, -6.531, 0.77], [-3.079, -1.088, 0.77], [-7.696, -6.531, 0.77], [-6.157, -1.088, 0.77], [-1.539, -2.177, 0.77], [-3.079, -5.442, 0.77], [-4.618, -2.177, 0.77], [-6.157, -5.442, 0.77], [-3.079, -4.354, 2.309], [-4.618, -7.619, 2.309], [-6.157, -4.354, 2.309], [-7.696, -7.619, 2.309], [0.0, 0.0, 2.309], [-1.539, -3.265, 2.309], [-3.079, 0.0, 2.309], [-4.618, -3.265, 2.309], [-1.539, -2.177, 3.848], [-3.079, -5.442, 3.848], [-4.618, -2.177, 3.848], [-6.157, -5.442, 3.848], [-7.696, -6.531, 3.848], [-6.157, -1.088, 3.848], [-4.618, -6.531, 3.848], [-3.079, -1.088, 3.848], [0.002, -0.005, 5.393], [-1.54, -3.246, 5.394], [-3.08, -0.004, 5.39], [-4.618, -3.267, 5.4], [-6.162, -4.349, 5.377], [-7.696, -7.635, 5.386], [-3.074, -4.35, 5.376], [-4.618, -7.63, 5.404], [-7.696, -6.54, 6.897], [-3.077, -5.469, 6.893], [-6.158, -5.465, 6.899], [-4.618, -2.198, 6.94], [-1.539, -2.144, 6.948], [-3.101, -1.083, 6.963], [-4.619, -6.559, 6.97], [-6.136, -1.081, 6.97], [-2.939, -4.365, 8.392], [-6.283, -4.357, 8.398], [-1.534, -3.2, 8.419], [-6.146, -8.645, 8.474], [-3.1, -8.644, 8.489], [-4.605, -3.424, 8.527], [-7.7, -7.558, 8.538], [-4.624, -7.6, 8.542], [-7.704, -5.934, 9.683], [-4.507, -2.111, 9.852], [-4.624, -5.684, 10.828], [-1.407, -2.372, 10.914], [-7.682, -8.423, 11.284], [-7.717, -5.451, 12.064], [-4.504, -2.718, 12.133], [-4.578, -8.386, 12.239], [-3.108, -6.896, 13.387], [-2.981, -1.17, 13.413], [-6.128, -4.069, 13.256], [-3.028, -4.042, 14.543], [-6.152, -6.93, 14.55], [-6.091, -1.152, 14.56], [-3.032, -6.944, 15.755], [-3.042, -1.148, 15.775], [-6.117, -4.041, 15.686], [-4.591, -5.493, 16.864], [-7.667, -8.408, 16.944], [-1.475, -2.585, 16.905], [-4.573, -8.396, 18.123], [-4.601, -2.584, 18.1], [-7.641, -5.5, 18.087], [-4.56, -5.511, 19.221], [-7.642, -8.383, 19.357], [-1.546, -2.58, 19.283]]}, "structure_relaxed_in_r2scan": {"lattice_angstrom": [[-6.157, 0.0, 0.0], [-3.079, -8.707, 0.0], [0.007, 2.717, 32.605]], "species": ["Si", "Si", "Si", "La", "La", "La", "Si", "Si", "C", "C", "Si", "Si", "Si", "Si", "C", "Si", "C", "C", "Si", "Si", "C", "C", "Si", "Si", "C", "Si", "C", "Si", "C", "Si", "C", "Si", "C", "Si", "C", "Si", "C", "Si", "C", "Si", "C", "Si", "C", "Si", "C", "Si", "C", "Si", "C", "Si", "C", "Si", "C", "Si", "C", "Si", "C", "Si", "C", "Si", "C", "Si", "C", "Si", "C", "Si", "C", "Si", "C", "Si", "C", "Si", "C", "Si", "C", "Si", "C", "Si", "C", "Si", "C", "Si", "C", "Si", "C", "Si", "C", "Si", "C", "C", "Si", "Si", "C", "Si", "C", "Si", "Si", "C", "Si", "Si", "C", "C", "C", "Si", "Si", "La", "La", "La", "Si", "Si", "Si", "Si", "Si", "Si", "La", "La", "La", "Si", "Si", "Si", "Si", "Si", "Si", "La", "La", "La", "Si", "Si", "Si"], "cartesian_positions_angstrom": [[-3.087, -6.726, -12.132], [-2.994, -0.959, -12.169], [-6.146, -3.838, -12.109], [-6.151, -6.835, -11.055], [-6.079, -0.738, -10.867], [-3.057, -3.858, -10.816], [-6.189, -3.953, -9.739], [-3.077, -0.864, -9.218], [-6.151, -5.458, -8.523], [-3.078, -5.387, -8.522], [-1.362, -2.28, -8.477], [-7.766, -6.499, -8.49], [-4.796, -2.289, -8.472], [-4.55, -6.486, -8.461], [-6.154, -1.078, -8.394], [-3.077, -4.384, -6.965], [-7.703, -7.598, -6.933], [-4.614, -7.603, -6.93], [-6.161, -8.673, -6.949], [-3.077, -8.697, -6.943], [-1.541, -3.3, -6.911], [-4.614, -3.301, -6.906], [-6.154, -4.401, -6.909], [-7.705, -6.534, -5.388], [-6.157, -1.078, -5.384], [-4.609, -6.533, -5.386], [-3.079, -1.088, -5.409], [-4.622, -2.172, -5.39], [-6.158, -5.46, -5.379], [-1.535, -2.172, -5.392], [-3.078, -5.44, -5.386], [-6.157, -4.354, -3.848], [-7.696, -7.619, -3.848], [-3.079, -4.354, -3.848], [-4.618, -7.619, -3.848], [-3.079, 0.0, -3.848], [-4.618, -3.265, -3.848], [0.0, 0.0, -3.848], [-1.539, -3.265, -3.848], [-4.618, -2.177, -2.309], [-6.157, -5.442, -2.309], [-1.539, -2.177, -2.309], [-3.079, -5.442, -2.309], [-4.618, -6.531, -2.309], [-3.079, -1.088, -2.309], [-7.696, -6.531, -2.309], [-6.157, -1.088, -2.309], [-3.079, 0.0, -0.77], [-4.618, -3.265, -0.77], [0.0, 0.0, -0.77], [-1.539, -3.265, -0.77], [-3.079, -4.354, -0.77], [-4.618, -7.619, -0.77], [-6.157, -4.354, -0.77], [-7.696, -7.619, -0.77], [-4.618, -6.531, 0.77], [-3.079, -1.088, 0.77], [-7.696, -6.531, 0.77], [-6.157, -1.088, 0.77], [-1.539, -2.177, 0.77], [-3.079, -5.442, 0.77], [-4.618, -2.177, 0.77], [-6.157, -5.442, 0.77], [-3.079, -4.354, 2.309], [-4.618, -7.619, 2.309], [-6.157, -4.354, 2.309], [-7.696, -7.619, 2.309], [0.0, 0.0, 2.309], [-1.539, -3.265, 2.309], [-3.079, 0.0, 2.309], [-4.618, -3.265, 2.309], [-1.539, -2.177, 3.848], [-3.079, -5.442, 3.848], [-4.618, -2.177, 3.848], [-6.157, -5.442, 3.848], [-7.696, -6.531, 3.848], [-6.157, -1.088, 3.848], [-4.618, -6.531, 3.848], [-3.079, -1.088, 3.848], [-0.001, -0.004, 5.395], [-1.541, -3.245, 5.396], [-3.083, -0.004, 5.391], [-4.62, -3.271, 5.393], [-6.164, -4.353, 5.381], [-7.699, -7.63, 5.382], [-3.076, -4.353, 5.38], [-4.62, -7.626, 5.402], [-7.698, -6.539, 6.897], [-3.082, -5.466, 6.895], [-6.159, -5.464, 6.9], [-4.624, -2.204, 6.932], [-1.541, -2.13, 6.954], [-3.111, -1.079, 6.953], [-4.621, -6.565, 6.985], [-6.133, -1.076, 6.961], [-2.95, -4.341, 8.389], [-6.297, -4.345, 8.403], [-1.543, -3.174, 8.438], [-6.164, -8.635, 8.469], [-3.086, -8.643, 8.501], [-4.618, -3.42, 8.514], [-7.703, -7.532, 8.535], [-4.625, -7.614, 8.559], [-7.731, -5.929, 9.716], [-4.544, -2.11, 9.849], [-4.602, -5.661, 10.845], [-1.45, -2.454, 10.99], [-7.63, -8.418, 11.275], [-7.652, -5.46, 12.091], [-4.516, -2.698, 12.105], [-4.515, -8.399, 12.24], [-3.057, -6.901, 13.415], [-2.97, -1.129, 13.418], [-6.108, -4.04, 13.317], [-3.007, -4.022, 14.539], [-6.106, -6.918, 14.551], [-6.068, -1.13, 14.586], [-3.01, -6.908, 15.747], [-3.018, -1.154, 15.768], [-6.106, -4.027, 15.708], [-4.578, -5.466, 16.869], [-7.612, -8.37, 16.918], [-1.456, -2.564, 16.923], [-4.556, -8.362, 18.108], [-4.589, -2.565, 18.108], [-7.645, -5.473, 18.076], [-4.566, -5.469, 19.215], [-7.629, -8.35, 19.3], [-1.543, -2.586, 19.286]]}}, {"contact_face": "(101)", "contact_strains_percent": [6.2, 0.4], "area_angstrom2": 67.0, "formula": "C60La16Si87", "electron_barrier_eV": 0.39, "hole_barrier_eV": 1.83, "interface_energy_J_per_m2": 2.07, "rough_electron_barriers_at_the_semiconductors_upper_and_lower_faces_from_the_field_in_its_middle_eV": [0.45, 0.33], "k_mesh": [4, 4, 1], "largest_force_eV_per_angstrom": 0.165, "relaxation_settled": true, "thickest_mixed_layer_angstrom": 0.0, "contact_atoms": 42, "contact_atoms_over_3.6_angstrom_from_the_semiconductors": 30, "structure_from_the_learned_potential": {"lattice_angstrom": [[-6.157, -4.354, 0.0], [3.079, -8.707, 0.0], [0.185, 0.586, 33.89]], "species": ["Si", "Si", "Si", "Si", "Si", "Si", "La", "La", "La", "La", "C", "C", "C", "Si", "C", "Si", "Si", "C", "Si", "Si", "C", "Si", "C", "Si", "Si", "Si", "C", "C", "C", "Si", "Si", "C", "Si", "C", "Si", "C", "Si", "C", "Si", "C", "Si", "C", "Si", "C", "Si", "C", "Si", "C", "Si", "C", "Si", "C", "Si", "C", "Si", "C", "Si", "C", "Si", "C", "Si", "C", "Si", "C", "Si", "C", "Si", "C", "Si", "C", "Si", "C", "Si", "C", "Si", "C", "Si", "C", "Si", "C", "Si", "C", "Si", "C", "Si", "C", "Si", "C", "Si", "C", "Si", "C", "Si", "C", "Si", "C", "Si", "C", "Si", "C", "Si", "C", "Si", "C", "Si", "C", "Si", "C", "Si", "C", "Si", "Si", "C", "C", "C", "Si", "C", "Si", "C", "Si", "Si", "Si", "Si", "C", "C", "Si", "Si", "C", "C", "C", "Si", "Si", "Si", "La", "La", "La", "La", "Si", "Si", "Si", "Si", "Si", "Si", "Si", "Si", "La", "La", "La", "La", "Si", "Si", "Si", "Si", "Si", "Si", "Si", "Si", "La", "La", "La", "La", "Si", "Si"], "cartesian_positions_angstrom": [[-1.644, -7.892, -12.807], [-3.233, -3.44, -12.796], [-3.503, -5.886, -12.578], [-1.918, -10.376, -12.447], [0.506, -2.299, -11.841], [2.084, -6.684, -11.635], [-0.953, -5.016, -10.916], [0.714, -9.482, -10.894], [-3.339, -8.207, -10.371], [-4.748, -4.209, -10.23], [-3.073, -5.496, -8.533], [0.004, -5.433, -8.507], [-0.054, -1.094, -8.465], [-1.554, -2.184, -8.434], [0.044, -9.75, -8.443], [-1.51, -6.528, -8.422], [1.549, -6.406, -8.413], [-3.088, -9.768, -8.384], [-4.674, -6.467, -8.346], [-1.517, -10.645, -8.33], [-4.61, -3.285, -6.994], [-3.074, -4.392, -6.99], [1.544, -7.604, -6.954], [-0.007, -4.378, -6.966], [3.059, -8.707, -6.97], [0.02, -8.694, -6.943], [-1.547, -3.307, -6.932], [-1.532, -7.633, -6.903], [-4.635, -7.639, -6.896], [-3.083, -8.693, -6.894], [-1.538, -6.524, -5.379], [-3.072, -9.798, -5.375], [-1.541, -2.185, -5.393], [-3.085, -5.439, -5.404], [1.542, -6.521, -5.381], [0.007, -9.794, -5.396], [-4.629, -6.519, -5.373], [0.001, -5.441, -5.396], [-1.529, -10.889, -5.396], [-0.007, -1.075, -5.401], [0.0, -4.354, -3.848], [-1.539, -7.619, -3.848], [0.0, 0.0, -3.848], [-1.539, -3.265, -3.848], [-3.079, -8.708, -3.848], [1.539, -7.619, -3.848], [-3.079, -4.354, -3.848], [-4.618, -7.619, -3.848], [0.0, -8.708, -3.848], [-1.539, -11.973, -3.848], [-4.618, -6.531, -2.309], [0.0, -5.442, -2.309], [-1.539, -10.884, -2.309], [0.0, -1.088, -2.309], [-1.539, -6.531, -2.309], [-3.079, -9.796, -2.309], [-1.539, -2.177, -2.309], [-3.079, -5.442, -2.309], [1.539, -6.531, -2.309], [0.0, -9.796, -2.309], [-3.079, -4.354, -0.77], [-4.618, -7.619, -0.77], [0.0, -8.708, -0.77], [-1.539, -11.973, -0.77], [0.0, -4.354, -0.77], [-1.539, -7.619, -0.77], [0.0, 0.0, -0.77], [-1.539, -3.265, -0.77], [-3.079, -8.708, -0.77], [1.539, -7.619, -0.77], [-1.539, -2.177, 0.77], [-3.079, -5.442, 0.77], [1.539, -6.531, 0.77], [0.0, -9.796, 0.77], [-4.618, -6.531, 0.77], [0.0, -5.442, 0.77], [-1.539, -10.884, 0.77], [0.0, -1.088, 0.77], [-1.539, -6.531, 0.77], [-3.079, -9.796, 0.77], [0.0, 0.0, 2.309], [-1.539, -3.265, 2.309], [-3.079, -8.708, 2.309], [1.539, -7.619, 2.309], [-3.079, -4.354, 2.309], [-4.618, -7.619, 2.309], [0.0, -8.708, 2.309], [-4.618, -3.265, 2.309], [0.0, -4.354, 2.309], [-1.539, -7.619, 2.309], [-1.539, -10.884, 3.848], [0.0, -1.088, 3.848], [-1.539, -6.531, 3.848], [-3.079, -9.796, 3.848], [-1.539, -2.177, 3.848], [-3.079, -5.442, 3.848], [1.539, -6.531, 3.848], [0.0, -9.796, 3.848], [-4.618, -6.531, 3.848], [0.0, -5.442, 3.848], [-0.008, -8.728, 5.395], [-4.615, -3.264, 5.412], [0.003, -4.344, 5.375], [-1.537, -7.628, 5.409], [0.001, 0.01, 5.374], [-1.536, -3.272, 5.377], [-3.081, -8.707, 5.391], [1.527, -7.632, 5.379], [-3.072, -4.355, 5.39], [-4.614, -7.601, 5.404], [1.52, -6.517, 6.882], [-1.513, -2.186, 6.896], [-0.019, -1.06, 6.905], [-0.011, -5.441, 6.91], [-3.089, -9.819, 6.921], [-1.532, -6.553, 6.956], [0.002, -9.855, 6.944], [-4.615, -6.485, 6.959], [-3.044, -5.431, 6.952], [-1.558, -10.942, 7.017], [-3.207, -8.672, 8.417], [0.128, -4.304, 8.416], [-3.041, -4.278, 8.447], [1.472, -7.542, 8.458], [-4.608, -7.51, 8.477], [0.076, -8.782, 8.466], [3.002, -8.684, 8.461], [-1.469, -3.256, 8.489], [-1.536, -7.78, 8.524], [-4.643, -3.339, 8.605], [-1.32, -1.873, 9.773], [1.131, -6.171, 9.792], [-1.348, -6.731, 10.079], [-4.378, -5.762, 10.712], [-2.113, -10.272, 10.738], [-0.5, -4.44, 11.711], [1.15, -8.679, 11.864], [-1.798, -7.421, 12.313], [-3.208, -3.081, 12.422], [-3.946, -8.049, 13.021], [-2.316, -12.386, 13.117], [2.128, -6.103, 13.458], [0.537, -1.769, 13.49], [-0.1, -6.738, 14.024], [-1.636, -2.409, 14.103], [-1.39, -9.652, 14.752], [-2.933, -5.34, 14.742], [0.784, -4.106, 15.764], [2.299, -8.412, 15.785], [-0.552, -6.957, 16.421], [-2.112, -2.619, 16.436], [-2.712, -7.633, 17.094], [-4.263, -3.284, 17.11], [-2.891, -10.079, 17.433], [-4.414, -5.74, 17.414], [1.115, -6.414, 18.118], [-0.425, -2.059, 18.046], [-0.229, -9.26, 18.757], [-1.737, -4.937, 18.74], [-4.204, -8.065, 19.769], [-2.69, -12.399, 19.78], [0.658, -6.521, 20.496], [-0.925, -2.178, 20.367]]}, "structure_relaxed_in_r2scan": {"lattice_angstrom": [[-6.157, -4.354, 0.0], [3.079, -8.707, 0.0], [0.349, 0.539, 34.156]], "species": ["Si", "Si", "Si", "Si", "Si", "Si", "La", "La", "La", "La", "C", "C", "C", "Si", "C", "Si", "Si", "C", "Si", "Si", "C", "Si", "C", "Si", "Si", "Si", "C", "C", "C", "Si", "Si", "C", "Si", "C", "Si", "C", "Si", "C", "Si", "C", "Si", "C", "Si", "C", "Si", "C", "Si", "C", "Si", "C", "Si", "C", "Si", "C", "Si", "C", "Si", "C", "Si", "C", "Si", "C", "Si", "C", "Si", "C", "Si", "C", "Si", "C", "Si", "C", "Si", "C", "Si", "C", "Si", "C", "Si", "C", "Si", "C", "Si", "C", "Si", "C", "Si", "C", "Si", "C", "Si", "C", "Si", "C", "Si", "C", "Si", "C", "Si", "C", "Si", "C", "Si", "C", "Si", "C", "Si", "C", "Si", "C", "Si", "Si", "C", "C", "C", "Si", "C", "Si", "C", "Si", "Si", "Si", "Si", "C", "C", "Si", "Si", "C", "C", "C", "Si", "Si", "Si", "La", "La", "La", "La", "Si", "Si", "Si", "Si", "Si", "Si", "Si", "Si", "La", "La", "La", "La", "Si", "Si", "Si", "Si", "Si", "Si", "Si", "Si", "La", "La", "La", "La", "Si", "Si"], "cartesian_positions_angstrom": [[-1.695, -7.78, -12.835], [-3.241, -3.396, -12.828], [-3.438, -5.856, -12.609], [-1.912, -10.29, -12.441], [0.579, -2.214, -11.775], [2.077, -6.612, -11.681], [-0.858, -4.907, -10.915], [0.749, -9.436, -10.953], [-3.239, -8.128, -10.319], [-4.708, -4.138, -10.215], [-3.092, -5.506, -8.528], [0.008, -5.424, -8.483], [-0.045, -1.06, -8.48], [-1.527, -2.212, -8.515], [0.052, -9.759, -8.472], [-1.505, -6.499, -8.428], [1.539, -6.375, -8.344], [-3.075, -9.794, -8.393], [-4.693, -6.444, -8.341], [-1.496, -10.6, -8.196], [-4.606, -3.292, -6.964], [-3.06, -4.397, -6.987], [1.541, -7.61, -6.938], [-0.012, -4.366, -6.954], [3.055, -8.713, -6.966], [0.018, -8.694, -6.953], [-1.545, -3.296, -6.946], [-1.53, -7.628, -6.909], [-4.633, -7.635, -6.902], [-3.077, -8.687, -6.893], [-1.536, -6.524, -5.382], [-3.076, -9.798, -5.373], [-1.542, -2.186, -5.406], [-3.081, -5.442, -5.398], [1.535, -6.518, -5.377], [0.005, -9.792, -5.396], [-4.625, -6.517, -5.376], [0.0, -5.438, -5.386], [-1.53, -10.88, -5.378], [-0.006, -1.08, -5.395], [0.0, -4.354, -3.848], [-1.539, -7.619, -3.848], [0.0, 0.0, -3.848], [-1.539, -3.265, -3.848], [-3.079, -8.708, -3.848], [1.539, -7.619, -3.848], [-3.079, -4.354, -3.848], [-4.618, -7.619, -3.848], [0.0, -8.708, -3.848], [-1.539, -11.973, -3.848], [-4.618, -6.531, -2.309], [0.0, -5.442, -2.309], [-1.539, -10.884, -2.309], [0.0, -1.088, -2.309], [-1.539, -6.531, -2.309], [-3.079, -9.796, -2.309], [-1.539, -2.177, -2.309], [-3.079, -5.442, -2.309], [1.539, -6.531, -2.309], [0.0, -9.796, -2.309], [-3.079, -4.354, -0.77], [-4.618, -7.619, -0.77], [0.0, -8.708, -0.77], [-1.539, -11.973, -0.77], [0.0, -4.354, -0.77], [-1.539, -7.619, -0.77], [0.0, 0.0, -0.77], [-1.539, -3.265, -0.77], [-3.079, -8.708, -0.77], [1.539, -7.619, -0.77], [-1.539, -2.177, 0.77], [-3.079, -5.442, 0.77], [1.539, -6.531, 0.77], [0.0, -9.796, 0.77], [-4.618, -6.531, 0.77], [0.0, -5.442, 0.77], [-1.539, -10.884, 0.77], [0.0, -1.088, 0.77], [-1.539, -6.531, 0.77], [-3.079, -9.796, 0.77], [0.0, 0.0, 2.309], [-1.539, -3.265, 2.309], [-3.079, -8.708, 2.309], [1.539, -7.619, 2.309], [-3.079, -4.354, 2.309], [-4.618, -7.619, 2.309], [0.0, -8.708, 2.309], [-4.618, -3.265, 2.309], [0.0, -4.354, 2.309], [-1.539, -7.619, 2.309], [-1.539, -10.884, 3.848], [0.0, -1.088, 3.848], [-1.539, -6.531, 3.848], [-3.079, -9.796, 3.848], [-1.539, -2.177, 3.848], [-3.079, -5.442, 3.848], [1.539, -6.531, 3.848], [0.0, -9.796, 3.848], [-4.618, -6.531, 3.848], [0.0, -5.442, 3.848], [-0.01, -8.723, 5.391], [-4.615, -3.268, 5.413], [0.001, -4.343, 5.379], [-1.536, -7.626, 5.404], [-0.002, 0.013, 5.372], [-1.538, -3.272, 5.366], [-3.077, -8.71, 5.398], [1.525, -7.624, 5.376], [-3.072, -4.356, 5.391], [-4.614, -7.602, 5.406], [1.52, -6.497, 6.878], [-1.52, -2.181, 6.877], [-0.026, -1.054, 6.891], [-0.016, -5.42, 6.921], [-3.085, -9.813, 6.92], [-1.527, -6.554, 6.956], [-0.004, -9.852, 6.928], [-4.619, -6.484, 6.969], [-3.041, -5.435, 6.952], [-1.563, -10.94, 7.018], [-3.22, -8.691, 8.461], [0.105, -4.267, 8.447], [-3.022, -4.288, 8.462], [1.468, -7.509, 8.443], [-4.612, -7.488, 8.506], [0.094, -8.775, 8.449], [2.974, -8.679, 8.448], [-1.49, -3.213, 8.474], [-1.527, -7.776, 8.524], [-4.65, -3.36, 8.629], [-1.414, -1.8, 9.744], [1.073, -6.187, 9.799], [-1.447, -6.689, 10.046], [-4.434, -5.769, 10.716], [-2.23, -10.324, 10.76], [-0.559, -4.458, 11.784], [1.027, -8.725, 12.018], [-1.84, -7.404, 12.314], [-3.29, -3.048, 12.53], [-3.997, -8.058, 13.067], [-2.418, -12.354, 13.203], [2.071, -6.123, 13.555], [0.49, -1.74, 13.57], [-0.163, -6.745, 14.126], [-1.65, -2.416, 14.201], [-1.404, -9.647, 14.908], [-2.942, -5.345, 14.85], [0.798, -4.083, 15.89], [2.305, -8.434, 15.95], [-0.48, -6.965, 16.573], [-2.073, -2.622, 16.582], [-2.66, -7.604, 17.248], [-4.22, -3.29, 17.264], [-2.825, -10.093, 17.616], [-4.347, -5.76, 17.576], [1.171, -6.37, 18.333], [-0.362, -2.02, 18.244], [-0.136, -9.258, 18.965], [-1.646, -4.898, 18.888], [-4.085, -8.037, 19.967], [-2.547, -12.41, 19.972], [0.808, -6.528, 20.733], [-0.746, -2.204, 20.636]]}}], "notes_on_the_results": {"notes": ["the search could add or remove atoms at the chemical potentials given, as if from a reservoir, and the interface energy includes what that gained; had the two crystals been their only source, with pure elements left over, the same cells would give 2.14 J/m², or less if those elements reacted in turn"]}, "run_times": ["structure search with the learned potential PET-MAD, 2 runs (129 to 163 atoms): 884 to 1,176 s each on 16 vCPUs (AMD EPYC).", "r²SCAN relaxation in our DFT code, 2 runs (129 to 163 atoms): 92 to 446 s each on 16 vCPUs (Intel Xeon).", "r²SCAN single point in our DFT code (129 atoms): 386 s on 16 vCPUs (Intel Xeon).", "r²SCAN single point in our DFT code (163 atoms): 298 s on 16 vCPUs (Intel Xeon)."]}